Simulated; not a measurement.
{"formula": "ScN", "space_group": "Fm-3m", "property": "point defect", "of": {"defect": "interstitial N"}, "method": {"name": "r²SCAN supercell at one k-point, searched from several starting structures in PBEsol, corrected for its size, and set against HSE06's band edges, with the energies of the states that are stable or nearly so from a larger supercell of 128 atoms", "program": "VASP 6.6.1, with our DFT code for the band edges and the permittivity, and pydefect 0.10.1 for the correction", "known_error": "This sort of defect wasn't checked systematically, but donors' levels deeper than 0.1 eV were 0.4 eV from measured ones on average, and anion vacancies' 0.6 eV; formation energies were 0.5 eV off for Schottky and Frenkel pairs, nearly all in halides, and a like calculation of neutral oxygen vacancies was 0.8 eV off; those tests had no larger supercell."}, "notes": ["N₂ is taken as no richer than at 1000 K and 1 bar, and all else is at 0 K.", "Each charge's spin was chosen in PBEsol, at a k-point that splits degenerate levels, so a higher one may be the true one. Only the nearest neighbours are listed, so longer bonds may be left out."], "caution": "Some of these results are doubtful; see the notes after them.", "values": {"host_band_gap_eV": 0.92, "stable_charges": null, "transition_levels": [{"charges": "+1/0", "above_valence_band_eV": null, "below_conduction_band_eV": null}, {"charges": "0/-1", "above_valence_band_eV": 0.53, "below_conduction_band_eV": 0.39}], "formation_energy_with_fermi_level_at_valence_band_top_eV": {"+1": null, "0": 5.11, "-1": 5.64}, "formation_energy_with_fermi_level_in_mid_gap_eV": null, "growth_for_these_energies": {"favours_the_defect": "most", "chemical_potentials_from_elements_at_0_K_eV": {"N": -1.03}, "in_equilibrium_with": ["N₂ gas at 1000 K and 1 bar"]}, "opposite_growth": {"chemical_potentials_from_elements_at_0_K_eV": {"N": -4.14}, "in_equilibrium_with": ["solid Sc₆N₅ from Alexandria"], "adds_to_formation_energy_eV": 3.11}, "unpaired_electrons": {"+1": 0, "0": 1, "-1": 0}}, "structure": {"cell": {"a": 4.498}, "sites": [["Sc", "4a", 0, 0, 0], ["N", "4b", 0.5, 0.5, 0.5]], "relaxed_in": "r²SCAN", "starting_structure": "a measured one from the Crystallography Open Database"}, "ground_state": {"method": "r²SCAN", "program": "our DFT code", "energy_above_hull_meV_per_atom": 0, "magnetic_order": "none"}, "notes_on_the_results": {"notes": ["Charges from +3 to −3 were calculated, in a supercell of 54 atoms whose images lie 9.5 Å apart. There, at one mean-value k-point, away from Γ, VASP relaxed 20 defect structures with PBEsol, and then, with r²SCAN, the best at each charge that the defect held. A relaxation stops, often at its first step in the second functional, once it is predicted to gain under 4 meV more in the first or 8 meV in the second, and that gain is counted. One that runs out of steps may have up to 50 meV left. The size correction (after Kumagai and Oba) uses a static permittivity of 50.", "Aligned by the mean electrostatic potential, HSE06's valence-band top lies 0.38 eV below r²SCAN's, and its conduction-band bottom 0.22 eV above r²SCAN's, whose gap is 0.32 eV with the supercell's settings. Unless it is said below, a deep level stays put while those edges move, so its depth changes by that edge's shift.", "With r²SCAN, VASP also relaxed the states that are stable or nearly so in a larger supercell, of 128 atoms whose images lie 12.7 Å apart, and corrected them likewise. That changed their energies by −0.24 eV at +2, +0.09 eV at +1, −0.04 eV at 0 and −0.19 eV at −1. The results include those changes, while the structures, the relaxation that follows a capture and the energy of any state that wasn't run there are the first cell's. Counting from the valence-band top, the first cell alone gave (+2/+1) at 0.17 eV; (+1/0) at 0.25 eV; (0/−1) at 0.68 eV. Not all of that is settled. A still larger cell might move (0/−1) by up to as much again, either way.", "Not every state passed its checks in the larger supercell: at a charge of +3, a filled level lies too near an empty one there to be sure that it holds its electrons. So that cell gives no settled energy at a charge of +3. Any figure for that charge is only rough, and takes its change from the nearest states that passed, as −0.24 eV at +3.", "At a charge of −1, it has 1 N at 1.30 Å. At a charge of 0, with one unpaired electron and 47% of the atoms' spin on two N, it has 1 N at 1.27 Å. At a charge of +2, with one unpaired electron and 67% of the atoms' spin on two N, it has 1 N at 1.20 Å.", "At a charge of +1 it or the atoms near it can rearrange, but the best such structure that was found seems to miss being stable by 0.20 eV (which isn't settled) where it comes nearest: it has 1 N at 1.24 Å.", "From its element at 0 K, whatever else that would form, it costs 1.03 eV less.", "No figures are given for its capture of a hole at a charge of +1, since the larger supercell changed the energies of the two charges very unequally, but the atoms' relaxation between them was calculated only in the smaller one.", "This method gives each carrier all of its band edge's move from r²SCAN to HSE06, or none of it, though a carrier may really take a part. Carriers that several atoms near the defect share, or that spread widely only in the larger supercell, are given none, which may leave the calculated state too low at a charge of +3, +2, +1 and 0. So the energy at a charge of +3, +2 or +1 turns on that, and isn't settled. That leaves the list of stable charges and the level (+2/0) unsettled.", "At a charge of +2, but for the move of the valence-band top to HSE06's, holes are bound hardly more deeply than in the perfect crystal, if at all, and may lie on the host. So that charge isn't counted. The closed shell at a charge of +1 came out unstable beside a stable open one, from whose structure it wasn't started. So a lower form or spin of it may have been missed, and its energy and levels aren't settled. That charge may be the lowest in mid-gap, so the energy there isn't settled. A separate search, for the crystal's doping limits, found this defect lower in the first supercell, with a formation energy at the valence-band top of 4.62 eV at a charge of +1. So which charges are stable isn't settled, nor is any level or energy that this undercuts. Whether a charge more positive than +1 is stable isn't known, since that turns on an energy that this method can't give.", "These numbers aren't settled, and are only for information. The charges that came out stable are +2, 0 and −1. With the Fermi level at the valence-band top, the formation energy came out at 4.73 eV at a charge of +3, 4.49 eV at +2 and 5.00 eV at +1. Counted from the valence-band top, the runs put the level (+2/0) at 0.31 eV. In mid-gap the formation energy came out at 5.11 eV.", "With the Fermi level at the valence-band top, the formation energy is 11.64 eV at a charge of −3. By these runs that charge is never stable, and in a larger cell the defect may not keep it.", "The remaining notes are on the crystal's structure and ground state.", "In r²SCAN, a gap as narrow as this crystal's is often half the real one, or less."]}, "run_times": {"this_property": ["Our DFT code, r²SCAN single point (2 atoms, 7×7×7 k-mesh): 4 s on 4 vCPUs (AMD EPYC).", "Our DFT code, HSE06 single point with band energies (2 atoms, 9×9×9 k-mesh, bands at 1 k-point): 7 s on 16 vCPUs (AMD EPYC).", "Our DFT code, r²SCAN single point with band energies (2 atoms, 9×9×9 k-mesh, bands at 4 k-points): 3 s on 4 vCPUs (AMD EPYC).", "Our DFT code, r²SCAN DFPT Γ-point phonons, permittivity and Born charges with their ground state (2 atoms, 10×10×10 k-mesh, 14×14×14 k-mesh for the density and further k-points of its own for the field's response): 13 s on 4 vCPUs (AMD EPYC).", "pydefect, finite-size charge corrections, 29 runs: 2 to 3 s each on 4 vCPUs, summing to 69 s.", "Its runs, timed or not, include those on the perfect crystal, and any on an element, but not those behind its hull of competing phases."]}}